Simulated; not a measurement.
{"formula": "KMnBr4", "space_group": "P-1", "property": "Bader charges", "method": {"name": "r²SCAN+U+rVV10 (U = 1.7 eV on Mn), with Bader's analysis of the density", "program": "our DFT code", "known_error": "In our tests on over 100 crystals, our DFT code's and VASP's mean charges of an element differed by 0.01 e in the median, and by about 0.3 e at most, in perchlorates, where our DFT code's match a calculation with all the electrons."}, "notes": ["A Bader charge is not an oxidation state: in a salt it's usually smaller, and in an alloy it also counts how the atoms share the space.", "Our own script averages the atoms' charges, and gives any maximum of the density on a bond between two like atoms of a non-metal or metalloid to those atoms.", "The remaining notes are on the crystal's structure and ground state.", "In our tests on five chlorides and bromides, the gap in r²SCAN with a U was up to 1.5 eV too narrow.", "r²SCAN+U+rVV10 can choose the wrong magnetic order, or give one to a crystal that really has none.", "With a U, an order of the d orbitals can distort a crystal far more than it really does."], "caution": "The crystal's structure or ground state is in some doubt; see the notes after the results.", "structure": {"cell": {"a": 6.664, "b": 7.582, "c": 8.276, "alpha": 99.39, "beta": 102.71, "gamma": 112.91}, "sites": [["K", "2i", 0.2316, 0.1224, 0.345], ["Mn", "2i", 0.3271, 0.5938, 0.1162], ["Br", "2i", 0.0104, 0.7448, 0.0105], ["Br", "2i", 0.2523, 0.583, 0.3933], ["Br", "2i", 0.3673, 0.0623, 0.7478], ["Br", "2i", 0.3887, 0.5859, 0.8289]], "relaxed_in": "r²SCAN+U+rVV10 (U = 1.7 eV on Mn)", "starting_structure": "a calculated one from the Alexandria database"}, "values": {"mean_charges_e": {"K": 0.86, "Mn": 1.43, "Br": -0.57}, "mean_basin_volumes_Å3": {"K": 22.3, "Mn": 10.8, "Br": 36.2}}, "ground_state": {"method": "r²SCAN+U+rVV10", "program": "our DFT code", "energy_above_hull_meV_per_atom": 67, "magnetic_order": "antiferromagnetic", "kind_of_order_is_decided_in_this_method": false}, "notes_on_the_results": {"notes": ["The remaining notes are on the crystal's structure and ground state.", "The crystal's relaxation began in space group C2/c with 12 atoms in the primitive cell, and didn't keep that symmetry.", "The magnetic order is undecided, since the lowest states are too close to rank with confidence.", "The gap depends on the order: in r²SCAN+U+rVV10 and on the same k-points, another state, with a net moment of 4.0 μB per formula unit, has a gap that is 0.21 eV narrower."]}, "run_times": {"this_property": ["Our DFT code, r²SCAN+U+rVV10 single point with Bader charges (24 atoms, 72 k-points, spin-polarised): 5.0 min on 16 vCPUs (Intel Xeon)."]}}